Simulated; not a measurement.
{"formula": "Ho2ZnS4", "space_group": "Pnma", "property": "band gap under pressure", "method": {"name": "r²SCAN, from cells of slightly less and more volume with the shape and atoms relaxed, at 0 K", "program": "our DFT code", "known_error": "In our tests of r²SCAN on nine mostly stiff crystals without moments, the gap's dE/d ln V was on average 1.0 eV from the measured one and its dE/dP 7 meV per GPa, though a soft crystal's error per GPa can be many times that; none of those tests used our PAW files with 4f in the core."}, "notes": ["With 4f held in the core, the band edges are those of the other electrons, and the real crystal may have a 4f level between them.", "The remaining notes are on the crystal's structure and ground state.", "Ho is calculated as trivalent, with its 4f electrons held in the core, so their moment and levels are left out. Its PAW file is pslibrary's, regenerated with an added f projector that was set by agreement with VASP.", "The gap in r²SCAN is usually too narrow, but the 4f levels that are left out, above all Pr's and Tb's, can really lie inside a wide gap, and make the real one narrower still."], "caution": "The crystal's structure or ground state is in some doubt; see the notes after the results.", "structure": {"cell": {"a": 13.429, "b": 7.833, "c": 6.285}, "sites": [["Ho", "4a", 0, 0, 0], ["Ho", "4c", 0.2339, 0.25, 0.4948], ["Zn", "4c", 0.4082, 0.25, 0.9113], ["S", "4c", 0.0696, 0.25, 0.7427], ["S", "4c", 0.4098, 0.25, 0.2741], ["S", "8d", 0.1681, 0.5143, 0.2448]], "relaxed_in": "r²SCAN", "starting_structure": "a calculated one from the Materials Project"}, "values": {"gap_slope_with_pressure_meV_per_GPa": -24.0, "gap_slope_with_log_volume_eV": 1.75, "least_direct_gap_slope_with_log_volume_eV": 1.75, "hydrostatic_bulk_modulus_GPa": 72.9}, "ground_state": {"method": "r²SCAN", "program": "our DFT code", "energy_above_hull_meV_per_atom": 16, "band_gap_eV": 2.74, "magnetic_order_without_4f_moments": "none"}, "notes_on_the_results": {"notes": ["With 2% less and more volume (steps of 0.02 in ln V), and the shape and atoms relaxed, the pressure changes by +1.52 and −1.40 GPa, which is a bulk modulus of 72.9 GPa. Each 1% of volume changes a by 0.39%, b by 0.34% and c by 0.27%.", "The r²SCAN gap changes by −36 meV when squeezed and by +34 meV when stretched, so dE/d ln V is 1.75 eV and dE/dP is −24.0 meV per GPa.", "The gap stays direct, so the least direct gap has nearly the same slope.", "The remaining notes are on the crystal's structure and ground state.", "Learned potentials relaxed some other structures of this formula and put them higher, and DFT didn't calculate them, so one may still be lower."]}, "run_times": {"this_property": ["Our DFT code, r²SCAN relaxation in a fixed cell, 6 runs (28 atoms, 72 k-points): from 18 s (1 step) to 64 s (4 steps) on 16 vCPUs, summing to 3.6 min.", "Our DFT code, r²SCAN single point with band energies, 3 runs (28 atoms, 18 k-points, bands at 33 k-points): 13 to 19 s each on 16 vCPUs (AMD EPYC), summing to 50 s.", "Together these used 71 vCPU-minutes."]}}